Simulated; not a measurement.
{"formula": "Y2CuAu", "space_group": "Amm2", "property": "Mössbauer parameters", "of": {"nucleus": "197Au"}, "method": {"name": "r²SCAN", "program": "dft", "known_error": "Those of linear gold(I) were 11 to 38% too small, and those of square-planar gold(III) up to 1.9 mm/s off, most of all where the measured one is near zero."}, "notes": ["Spin–orbit coupling is left out, which can move the gradients at and beside Au. In our tests it moved some heavy elements' by next to nothing, and Bi's in Bi₂Se₃ by over half.", "The line was fitted to shifts from −1.47 to +2.45 mm/s, so one outside that range may be further off."], "values": {"sites": {"Au": {"isomer_shift_mm_per_s": null, "quadrupole_splitting_mm_per_s": 2.68, "Vzz_1e21_V_per_m2": 23.3, "asymmetry": 0.74, "Vzz_axis": "along b"}}}, "structure": {"cell": {"a": 4.548, "b": 3.759, "c": 10.668}, "sites": [["Y", "2a", 0, 0, 0], ["Y", "2b", 0.5, 0, 0.2778], ["Cu", "2a", 0, 0, 0.7179], ["Au", "2b", 0.5, 0, 0.5614]], "relaxed_in": "r²SCAN", "starting_structure": "a calculated one from the Alexandria database"}, "ground_state": {"method": "r²SCAN", "program": "dft", "energy_above_hull_meV_per_atom": 6, "magnetic_order": "none"}, "notes_on_the_results": {"notes": ["The parameters are for atoms at rest. Velocities are for the γ ray of 77.3 keV. The splitting has the sign of eQVzz, for the ground level's tabulated quadrupole moment Q of +547 mb (Stone, IAEA, INDC(NDS)-0833, 2021).", "At Au the isomer shift comes out as +6.98 mm/s.", "By Löwdin's projections in the DFT code, Au's d orbitals hold 9.56 electrons, and dxy + dx²−y² − (dxz + dyz)/2 − dz² is −0.02, with z along the axis of Vzz. These counts move charge from anions to cations, so they compare only between sites with like neighbours, and to about 0.03 electron. A positive imbalance makes Vzz more positive, but uneven p orbitals, which aren't counted, often outweigh it.", "The isomer shift is against a source in Pt, from the density at the nucleus by a straight line that is fitted to the measured shifts of 12 sites. It misses those by nearly a fifth of their range, so the shift isn't given as a value."]}, "run_times": {"this_property": ["r²SCAN single point with electric field gradients (4 atoms, 11,232 k-points): 94 s on 16 vCPUs (Intel Xeon).", "r²SCAN single point with electric field gradients on a coarser k-mesh as a check (4 atoms, 4,374 k-points): 74 s on 4 vCPUs (Intel Xeon).", "r²SCAN single point (4 atoms, 2,352 k-points): 39 s on 4 vCPUs (AMD EPYC).", "Together these used 33 vCPU-minutes."]}}